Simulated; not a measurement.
{"formula": "Er2SiO4S", "space_group": "Cmce", "property": "relaxed structure and formation energy", "method": {"name": "r²SCAN", "program": "our DFT code", "known_error": "On compounds of trivalent lanthanides with 4f in the core in our tests, it missed measured volumes by 1.5% and five formation enthalpies by 0.1 eV per atom on average. Its competing phases and elements may have used any of our builds. Put on one zero, their energies agreed within 0.13 meV per atom in nine of ten, but about one magnetic run in fifty ended in another state."}, "notes": ["A learned potential took the relaxation's first steps, and DFT finished it. No distortion of lower symmetry was looked for, except any that an order of spins or orbitals brings, so the crystal may be unstable against one.", "The hull is built from a list of measured and predicted phases of these elements, in the same method. Most of those were relaxed by a learned potential and then loosely by DFT, which in a few left the potential's cell as it was.", "A label such as Er1 counts that element's sites, in the structure's order.", "Our list of phases has no other structure of this formula, so none was compared.", "Er is calculated as trivalent, with its 4f electrons held in the core, so their moment and levels are left out. Its PAW file is pslibrary's, regenerated with an added f projector that was set by agreement with VASP.", "Holding 4f in the core leaves false steps in formation energy from one lanthanide to the next. In our tests against measurement, and relative to La₂O₃, the sesquioxides in plain r²SCAN are bound too weakly by 0.4 eV for each Pr, 0.25 for Nd and 0.1 for Sm, and too strongly by up to 0.1 for Tb to Er and 0.2 for Tm. Gd's and Lu's, with 4f in the valence, are 0.15 and 0.2 too weak on that scale. The steps are smaller in alloys. The energy above the hull mostly cancels these steps. A frozen 4f shell overstates the lanthanides' contraction. In our r²SCAN tests against measured cells, insulators' volumes were typically 2% too large with Pr or Nd and 1 to 2% too small with Dy to Tm, against 0.5% too large with Y, La or Lu.", "The gap in r²SCAN is usually too narrow, but the 4f levels that are left out, above all Pr's and Tb's, can really lie inside a wide gap, and make the real one narrower still."], "structure": {"cell": {"a": 10.639, "b": 12.254, "c": 6.8}, "sites": [["Er", "8e", 0.25, 0.0604, 0.25], ["Er", "8f", 0, 0.1727, 0.5222], ["Si", "8e", 0.25, 0.3138, 0.25], ["O", "16g", 0.1268, 0.2359, 0.2632], ["O", "16g", 0.225, 0.1063, 0.5638], ["S", "8f", 0, 0.0083, 0.2462]], "relaxed_in": "r²SCAN", "before_relaxation": {"source": "a calculated one from the Materials Project", "space_group": "Cmce", "cell": {"a": 10.731, "b": 12.389, "c": 6.855}, "sites": [["Er", "8e", 0.25, 0.0605, 0.25], ["Er", "8f", 0, 0.1714, 0.5231], ["Si", "8e", 0.25, 0.3139, 0.25], ["O", "16g", 0.1266, 0.2362, 0.2644], ["O", "16g", 0.2247, 0.1059, 0.564], ["S", "8f", 0, 0.0091, 0.2471]]}}, "values": {"formation_energy_eV_per_atom": -3.371, "energy_above_hull_meV_per_atom": 3, "band_gap_eV": 3.2, "gap_is_direct": false, "least_direct_gap_eV": 3.23, "density_g_per_cm3": 6.87, "volume_Å3_per_atom": 13.85, "magnetic_order_without_4f_moments": "none", "dimensions_of_bonding": 3, "is_polar": false, "nearest_neighbours_Å": {"Si–O": 1.62, "Er–O": 2.22, "Er–S": 2.72}, "neighbours": {"Er1": "6 O (2 at 2.22, 2 at 2.42 and 2 at 2.52 Å) and 2 S at 2.74 Å", "Er2": "6 O (2 at 2.35, 2 at 2.40 and 2 at 2.54 Å) and 2 S at 2.72 and 2.75 Å", "Si": "4 O at 1.62 Å [SiO₄ tetrahedron, angles 105 to 116°]", "O1": "1 Si at 1.62 Å and 3 Er (1 at 2.35, 1 at 2.40 and 1 at 2.52 Å)", "O2": "1 Si at 1.62 Å and 3 Er (1 at 2.22, 1 at 2.42 and 1 at 2.54 Å)", "S": "4 Er (1 at 2.72, 2 at 2.74 and 1 at 2.75 Å)"}, "shortest_distances_of_other_pairs_Å": {"Er–Si": 3.02, "Er–Er": 3.52, "Si–Si": 3.74}, "lowest_mixture_of_other_formulas": [{"formula": "Er2Si2O7", "space_group": "C2/m", "share_of_atoms": 0.688, "formation_energy_eV_per_atom": -3.546, "structure_is_from": "the Materials Project"}, {"formula": "Er2S3", "space_group": "Ia-3", "share_of_atoms": 0.156, "formation_energy_eV_per_atom": -2.407, "structure_is_by_analogy": true}, {"formula": "Er2O2S", "space_group": "P-3m1", "share_of_atoms": 0.156, "formation_energy_eV_per_atom": -3.585, "structure_is_from": "the Materials Project"}], "energy_above_that_mixture_meV_per_atom": 3}, "measured": ["Measured on Er2S(SiO4) (orthorhombic): density 6.742 g/cm³ (single crystal, from X-ray lattice parameters)."], "notes_on_the_results": {"notes": ["Through its 6 O and 2 S, Er1 shares faces with 2 Er, edges with 4 Er and 2 Si, and corners with 4 Er and 2 Si. Through its 6 O and 2 S, Er2 shares faces with 2 Er, edges with 5 Er and 2 Si, and corners with 2 Er and 2 Si. Through its 4 O, Si shares edges with 4 Er, and corners with 4 Er.", "The formation energy is relative to hcp Er (taken without spin, though weak 5d moments would lower that metal by about 20 meV per atom in r²SCAN with 4f frozen), diamond Si, O₂ molecules and orthorhombic S₈.", "The Er₂S₃ in the mixture lies 11 meV per atom below a measured form, which is in space group P2_1/m (COD 1526828).", "The relaxed crystal is itself among the listed phases, one from the Materials Project, and the Materials Project or the COD lists a sample in its space group.", "No moments survive from a start with parallel spins.", "The band gap is indirect, from the zone-boundary point k = (0, 1, 0) to Γ. The least direct gap lies at Γ. Here k is in the reciprocal axes of the conventional cell."]}, "run_times": {"relaxation_and_ground_state": ["The learned potential PET-OMat, first guess at the structure, which DFT may not use (32 atoms): 7 s on 4 vCPUs (Intel Xeon).", "Our DFT code, r²SCAN single point (32 atoms, 24 k-points, spin-polarised): 31 s on 4 vCPUs (AMD EPYC).", "Our DFT code, r²SCAN single point (32 atoms, 90 k-points): 10 s on 16 vCPUs (AMD EPYC).", "Our DFT code, r²SCAN relaxation (32 atoms, 24 k-points, 6 steps): 11 s on 16 vCPUs (AMD EPYC).", "Our DFT code, r²SCAN single point with band energies (32 atoms, 24 k-points, bands at 49 k-points): 16 s on 16 vCPUs (AMD EPYC).", "Our DFT code, r²SCAN single point with band energies (32 atoms, 24 k-points, bands at 8 k-points): 17 s on 4 vCPUs (AMD EPYC).", "Together these used 14 vCPU-minutes."]}}